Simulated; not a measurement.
{"formula": "Cs2Ce2PuSe6", "space_group": "C2/m", "property": "band gap", "method": {"name": "HSE06, without phonons or spin–orbit coupling", "program": "dft", "known_error": "We have no test on such magnets, and in our tests on four magnetic dioxides of actinides HSE06 missed the measured gap by 0.3 eV on average."}, "notes": ["Whether the gap is direct is judged in the zone of the magnetic cell, which is twice as large as the crystal's primitive cell and folds its bands.", "HSE06 with spin–orbit coupling isn't set up here for magnets.", "Spin–orbit coupling, which is left out, splits a partly filled f shell, and may change this gap markedly.", "The remaining notes are on the crystal's structure and ground state.", "r²SCAN leaves the 4f electron of trivalent Ce at the Fermi level, which can make an insulator a metal. A partly filled 4f shell has several states in r²SCAN, and a calculation can end in one that is up to 0.1 eV per atom above the lowest.", "A partly filled 5f shell has several states in r²SCAN, and a calculation can end in one that is up to 0.1 eV per atom above the lowest, with another gap and another ranking of the magnetic orders.", "r²SCAN+rVV10 can give a metal moments that are too large, or that the real one lacks, and can choose the wrong order."], "caution": "The crystal's structure or ground state is in some doubt; see the notes after the results.", "values": {"band_gap_eV": 1.19, "gap_type": "direct", "least_direct_gap_eV": 1.19, "band_gap_with_spin_orbit_eV": null}, "structure": {"cell": {"a": 7.423, "b": 12.85, "c": 8.781, "beta": 106.5}, "sites": [["Cs", "4g", 0, 0.1679, 0], ["Ce", "4h", 0, 0.3344, 0.5], ["Pu", "2c", 0, 0, 0.5], ["Se", "4i", 0.2676, 0, 0.3143], ["Se", "8j", 0.2254, 0.1657, 0.6838]], "relaxed_in": "r²SCAN+rVV10", "starting_structure": "a calculated one from the Alexandria database"}, "ground_state": {"method": "r²SCAN+rVV10", "program": "dft", "energy_above_hull_meV_per_atom": 19, "band_gap_eV": 0.0, "band_gap_with_spin_orbit_eV": 0.0, "magnetic_order": "antiferromagnetic"}, "notes_on_the_results": {"notes": ["The structure was relaxed as a metal's, since r²SCAN+rVV10 leaves it no gap.", "The remaining notes are on the crystal's structure and ground state.", "The ground state's moments on plutonium are the spins alone, without the orbital moments that spin–orbit coupling brings. The real moments on plutonium, and their order, may be quite different, or they may vanish.", "The ground state's Fermi level lies less than 0.1 eV below a gap of about 0.6 eV, with 2 holes between them for every 22 atoms. r²SCAN puts the filled 5f levels of plutonium too high and the empty ones too low, which can close a gap.", "Spin–orbit coupling takes the ground state's density of states at the Fermi level from 1.23 to 1.60 per eV per atom. So large a change may come from a sharp peak, and is then unreliable."]}, "run_times": {"this_property": ["HSE06 single point with band energies (22 atoms, 12 k-points, bands at 10 k-points, spin-polarised): 9.1 h on 32 vCPUs (Intel Xeon).", "PBEsol+U single point, 2 runs (22 atoms, 4 k-points, spin-polarised): 85 s to 4.2 min each on 4 vCPUs (Intel Xeon).", "PBEsol+U search for the lowest filling of the orbitals (22 atoms, 4 k-points, spin-polarised, light settings): 5.4 min on 4 vCPUs (Intel Xeon).", "HSE06 single point with band energies, with its SCF unconverged, 2 runs (22 atoms, 12 k-points, bands at 10 k-points, spin-polarised): 7.1 to 13 min each on 32 vCPUs (Intel Xeon).", "Together these used 302 vCPU-hours."]}}